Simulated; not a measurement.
{"formula": "Ba2CaWO6", "space_group": "Fm-3m", "property": "electric field gradients and quadrupole couplings", "method": {"name": "r²SCAN", "program": "dft", "known_error": "In our tests on 74 crystals, 83 quadrupole couplings of various elements lay typically 10% from the measured ones, and within 25% four times in five, though small ones can be far off."}, "notes": ["The gradients are for atoms at rest. Vzz is the tensor's principal value of largest size. A coupling is the size of eQVzz/h, for the isotope's tabulated quadrupole moment Q (Stone, IAEA, INDC(NDS)-0833, 2021).", "Spin–orbit coupling is left out, which can move the gradients at and beside W. In our tests it moved some heavy elements' by next to nothing, and Bi's in Bi₂Se₃ by over half.", "The remaining notes are on the crystal's structure and ground state.", "In a wide-gap oxide of Ti, V, Nb, Ta, Mo or W, the gap in r²SCAN is typically 0 to 15% below the measured edge of absorption, by our tests."], "values": {"sites": {"Ba": {"Vzz_1e21_V_per_m2": 0.0}, "Ca": {"Vzz_1e21_V_per_m2": 0.0}, "W": {"Vzz_1e21_V_per_m2": 0.0}, "O": {"Vzz_1e21_V_per_m2": -0.35, "asymmetry": 0.0, "Vzz_axis": "along ⟨100⟩ (towards a neighbouring W)", "isotope": "17O", "quadrupole_coupling_size_MHz": 0.214, "highest_NQR_line_MHz": 0.064}}}, "structure": {"cell": {"a": 8.405}, "sites": [["Ba", "8c", 0.25, 0.25, 0.25], ["Ca", "4a", 0, 0, 0], ["W", "4b", 0.5, 0.5, 0.5], ["O", "24e", 0.2711, 0, 0]], "relaxed_in": "r²SCAN", "starting_structure": "a calculated one from the Materials Project"}, "ground_state": {"method": "r²SCAN", "program": "dft", "energy_above_hull_meV_per_atom": 0, "magnetic_order": "none"}, "notes_on_the_results": {"notes": ["Among the atoms of O, Vzz lies along 3 different directions.", "By Löwdin's projections, O's p orbital along the axis of Vzz holds 1.65 electrons, and the two across it 1.66 each on average. These counts move charge from anions to cations, so they compare only between sites with like neighbours, and to about 0.03 electron. In our tests an imbalance of under 0.2 electron followed the gradient poorly."]}, "run_times": {"this_property": ["r²SCAN single point with electric field gradients (10 atoms, 7×7×7 k-mesh): 5 s on 4 vCPUs (AMD EPYC).", "r²SCAN single point (10 atoms, 7×7×7 k-mesh): 3 s on 4 vCPUs (AMD EPYC).", "Together these used 32 vCPU-seconds."]}}